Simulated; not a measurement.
{"formula": "NaErS2", "space_group": "R-3m", "property": "point defect", "of": {"defect": "Na vacancy"}, "method": {"name": "HSE06 supercell at one k-point, with the atoms held where r²SCAN left them after a search in PBEsol, and corrected for its size", "program": "VASP 6.6.1, with our DFT code for the band gap and the permittivities, and pydefect 0.10.1 for the correction", "known_error": "This sort of defect wasn't checked systematically, but donors' levels deeper than 0.1 eV were 0.3 eV from measured ones on average, and anion vacancies' 0.5 eV; it binds localised holes less deeply than our study in r²SCAN, by up to 2 eV in the widest gaps."}, "notes": ["Charges from +1 to −1 were calculated, in a supercell of 48 atoms whose images lie 10.5 Å apart. There, at one mean-value k-point, away from Γ, VASP relaxed eight defect structures with PBEsol, and then, with r²SCAN, the best at each charge that the defect held. A relaxation stops, often at its first step in the second functional, once it is predicted to gain under 4 meV more in the first or 8 meV in the second, and that gain is counted. One that runs out of steps may have up to 50 meV left. The size correction (after Kumagai and Oba) uses a static permittivity of 8.4 to 14.3 by axis.", "Only the nearest neighbours are listed, so longer bonds may be left out.", "The remaining notes are on the crystal's structure and ground state.", "Er is calculated as trivalent, with its 4f electrons held in the core, so their moment and levels are left out. Its PAW file is pslibrary's, regenerated with an added f projector that was set by agreement with VASP.", "The gap in r²SCAN is usually too narrow, but the 4f levels that are left out, above all Pr's and Tb's, can really lie inside a wide gap, and make the real one narrower still."], "caution": "Some of these results are doubtful; see the notes after them.", "values": {"host_band_gap_eV": 3.25, "stable_charges": [1, -1], "further_charges_may_be_stable": true, "transition_levels": [{"charges": "+1/-1", "above_valence_band_eV": 0.32, "below_conduction_band_eV": 2.93}]}, "structure": {"cell": {"a": 3.931, "c": 19.821}, "sites": [["Na", "3a", 0, 0, 0], ["Er", "3b", 0, 0, 0.5], ["S", "6c", 0, 0, 0.2421]], "relaxed_in": "r²SCAN", "starting_structure": "a measured one from the Crystallography Open Database"}, "ground_state": {"method": "r²SCAN", "program": "our DFT code", "energy_above_hull_meV_per_atom": 0, "magnetic_order_without_4f_moments": "none"}, "notes_on_the_results": {"notes": ["VASP then ran HSE06 on three of the defect's structures and on the perfect cell, with the atoms held. Those are the states that were stable in r²SCAN or might become so, and the hybrid hasn't tested any other charge. The valence-band top is the perfect cell's highest level, moved by r²SCAN's step from its k-point to the true top, and the gap of 3.3 eV is HSE06's by our DFT code. The 4f electrons of Er are held in the core, so any band edge, level or trapping that they would bring is left out.", "As the Fermi level rises through the gap, the defect's charge goes from +1 to −1. (+1/−1) lies 0.32 eV above the valence-band top and 2.93 eV below the conduction-band bottom. It takes more than one electron at once (negative U), and there the charge 0 lies 0.24 eV higher by a hydrogen-like estimate.", "Counting from the valence-band top, the study from r²SCAN's energies, in the same gap, has (+1/0) unsettled at 0.08 eV; (0/−1) at 0.30 eV. That study's energy at a charge of 0 isn't plain r²SCAN's, whose self-interaction tends to spread a carrier. The trapped hole's energy is taken from its orbital, as calculated in the same structure without that carrier.", "At a charge of −1, its 6 nearest S (at first 2.90 Å away) move about 0.05 Å outwards. At a charge of +1, one S atom nearby moves 1.0 Å towards the site, and then has 1 S at 2.11 Å, while one other S atom moves 1.0 Å towards the site.", "With self-interaction taken out, the study in r²SCAN traps a hole 0.30 eV from the valence-band top, at a charge of 0. Methods can differ by half an eV or more on such a carrier, even on one structure.", "The study in r²SCAN has these doubts, which the hybrid hasn't tested. With the Fermi level at the valence-band top, Er on Na's site and a distant vacancy of Er together cost 1.9 eV less, so there this vacancy may turn into such a pair.", "A charge of 0 came out stable in r²SCAN, and here its energy is only an estimate, so the level that skips it may be false.", "HSE06 often makes so wide a gap too narrow, by a few tenths of an eV or, in the widest, by over 2 eV, so levels may lie further from one edge or both than is given, and one just inside the true gap may be missed.", "The remaining notes are on the crystal's structure and ground state.", "Learned potentials relaxed some other structures of this formula and put them higher, and DFT didn't calculate them, so one may still be lower."]}, "run_times": {"this_property": ["Our DFT code, r²SCAN single point (4 atoms, 108 k-points): 6 s on 4 vCPUs (Intel Xeon).", "Our DFT code, HSE06 single point with band energies (4 atoms, 108 k-points, bands at 1 k-point): 15 s on 16 vCPUs (Intel Xeon).", "Our DFT code, r²SCAN single point with band energies (4 atoms, 256 k-points, bands at 4 k-points): 7 s on 4 vCPUs (Intel Xeon).", "Our DFT code, r²SCAN DFPT Γ-point phonons, permittivity and Born charges with their ground state (4 atoms, 108 k-points, 256-point k-mesh for the field's response in a reduced basis, 400-point k-mesh for the sum of the electric susceptibility): 86 s on 4 vCPUs (AMD EPYC).", "pydefect, finite-size charge corrections, 13 runs: 2 to 3 s each on 4 vCPUs, summing to 29 s.", "Its runs, timed or not, include those on the perfect crystal, and the semilocal search for the defect's structures."]}}